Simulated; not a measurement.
{"formula": "Li2MnSiO4", "space_group": "Pnma", "property": "infrared spectrum", "method": {"name": "r²SCAN+U (U = 1.7 eV on Mn), from the harmonic vibrations at Γ and the Born charges, with those charges from Berry phases, and with the electronic permittivity in HSE06", "program": "dft", "known_error": "In our tests of r²SCAN on 200 measured infrared and Raman lines of 41 crystals, half of the frequencies were within 1.6% and nine in ten within 7%, soft ones worst, but no intensity was compared with a measurement; none of those tests was on a magnet."}, "notes": ["In our tests HSE06's electronic permittivity was 5% below the measured one in MnO, and 7 to 25% below PBEsol+U's in four oxides.", "By symmetry, the optical modes are 14Ag + 10B1g + 14B2g + 10B3g, seen in Raman spectra alone; 13B1u + 9B2u + 13B3u, seen in infrared spectra alone; and 10Au, seen in neither.", "Only a few kinds of bond are examined in naming a mode's motion, so it may also stretch others.", "The magnetic order has less symmetry than the atoms, and the modes are averaged over its domains, so any splitting that it causes is left out.", "The lines are at their harmonic, transverse frequencies. Stability away from Γ wasn't calculated. Intensities are areas, averaged over directions and for a mole of the formula as it's written. A relative one has the largest as 100, and is null where symmetry forbids the line. Brackets give the direction of the field that is absorbed. Only the main shares of the kinetic energy are given.", "The remaining notes are on the crystal's structure and ground state.", "In our tests on oxides of divalent Mn or Ni, the gap in r²SCAN with a U was mostly too narrow, by up to 1.8 eV.", "r²SCAN+U can choose the wrong magnetic order, or give one to a crystal that really has none."], "values": {"infrared_active_lines": 35, "strongest_line_cm-1": 889, "its_intensity_km_per_mol": 885, "total_intensity_km_per_mol": 4473, "highest_polar_longitudinal_frequency_cm-1": 1009, "lines": [{"frequency_cm-1": 79, "symmetry": "B3g", "relative_intensity": null, "raman_active": true, "kinetic_energy": "Mn 45%, O 35%, Si 16%"}, {"frequency_cm-1": 90, "symmetry": "Ag", "relative_intensity": null, "raman_active": true, "kinetic_energy": "Mn 47%, O 33%, Si 15%"}, {"frequency_cm-1": 104, "symmetry": "Au", "relative_intensity": null, "raman_active": false, "kinetic_energy": "Mn 61%, O 29%"}, {"frequency_cm-1": 116, "symmetry": "B1g", "relative_intensity": null, "raman_active": true, "kinetic_energy": "Mn 64%, O 25%"}, {"frequency_cm-1": 116, "symmetry": "B1u (∥ c)", "relative_intensity": 0, "raman_active": false, "kinetic_energy": "Mn 70%, O 19%"}, {"frequency_cm-1": 127, "symmetry": "B2g", "relative_intensity": null, "raman_active": true, "kinetic_energy": "Mn 74%, O 21%"}, {"frequency_cm-1": 134, "symmetry": "Ag", "relative_intensity": null, "raman_active": true, "kinetic_energy": "Mn 81%, O 17%"}, {"frequency_cm-1": 151, "symmetry": "B2g", "relative_intensity": null, "raman_active": true, "kinetic_energy": "Mn 80%"}, {"frequency_cm-1": 152, "symmetry": "B3u (∥ a)", "relative_intensity": 1, "raman_active": false, "kinetic_energy": "O 54%, Si 21%, Mn 19%", "motion": "shifts SiO₄ groups"}, {"frequency_cm-1": 156, "symmetry": "B3u (∥ a)", "relative_intensity": 0, "raman_active": false, "kinetic_energy": "Mn 79%, O 15%"}, {"frequency_cm-1": 185, "symmetry": "Au", "relative_intensity": null, "raman_active": false, "kinetic_energy": "O 77%", "motion": "turns SiO₄ groups"}, {"frequency_cm-1": 190, "symmetry": "B1g", "relative_intensity": null, "raman_active": true, "kinetic_energy": "O 81%, Li 19%", "motion": "turns SiO₄ groups"}, {"frequency_cm-1": 191, "symmetry": "Ag", "relative_intensity": null, "raman_active": true, "kinetic_energy": "O 54%, Si 27%, Mn 15%", "motion": "shifts SiO₄ groups"}, {"frequency_cm-1": 198, "symmetry": "B2u (∥ b)", "relative_intensity": 4, "raman_active": false, "kinetic_energy": "O 52%, Mn 36%"}, {"frequency_cm-1": 204, "symmetry": "B1u (∥ c)", "relative_intensity": 6, "raman_active": false, "kinetic_energy": "O 50%, Mn 31%, Si 15%"}, {"frequency_cm-1": 207, "symmetry": "B2g", "relative_intensity": null, "raman_active": true, "kinetic_energy": "O 68%, Si 26%", "motion": "shifts SiO₄ groups"}, {"frequency_cm-1": 209, "symmetry": "B3g", "relative_intensity": null, "raman_active": true, "kinetic_energy": "O 56%, Mn 26%"}, {"frequency_cm-1": 217, "symmetry": "Au", "relative_intensity": null, "raman_active": false, "kinetic_energy": "O 65%, Li 18%"}, {"frequency_cm-1": 233, "symmetry": "B3u (∥ a)", "relative_intensity": 3, "raman_active": false, "kinetic_energy": "Mn 44%, O 29%, Si 19%"}, {"frequency_cm-1": 246, "symmetry": "B1u (∥ c)", "relative_intensity": 9, "raman_active": false, "kinetic_energy": "Mn 43%, O 31%, Si 22%"}, {"frequency_cm-1": 260, "symmetry": "Ag", "relative_intensity": null, "raman_active": true, "kinetic_energy": "Mn 37%, O 37%, Si 23%"}, {"frequency_cm-1": 263, "symmetry": "B3g", "relative_intensity": null, "raman_active": true, "kinetic_energy": "O 94%", "motion": "turns SiO₄ groups"}, {"frequency_cm-1": 269, "symmetry": "B2u (∥ b)", "relative_intensity": 0, "raman_active": false, "kinetic_energy": "O 91%", "motion": "turns SiO₄ groups"}, {"frequency_cm-1": 274, "symmetry": "B2g", "relative_intensity": null, "raman_active": true, "kinetic_energy": "O 46%, Si 34%", "motion": "shifts SiO₄ groups"}, {"frequency_cm-1": 279, "symmetry": "B1g", "relative_intensity": null, "raman_active": true, "kinetic_energy": "O 66%, Si 25%", "motion": "shifts SiO₄ groups"}, {"frequency_cm-1": 328, "symmetry": "Au", "relative_intensity": null, "raman_active": false, "kinetic_energy": "O 67%, Li 28%", "motion": "bends SiO₄ groups"}, {"frequency_cm-1": 334, "symmetry": "B3u (∥ a)", "relative_intensity": 3, "raman_active": false, "kinetic_energy": "O 79%", "motion": "turns SiO₄ groups"}, {"frequency_cm-1": 335, "symmetry": "B2g", "relative_intensity": null, "raman_active": true, "kinetic_energy": "O 64%, Mn 16%", "motion": "stretches Mn–O"}, {"frequency_cm-1": 342, "symmetry": "Ag", "relative_intensity": null, "raman_active": true, "kinetic_energy": "O 76%", "motion": "turns SiO₄ groups"}, {"frequency_cm-1": 350, "symmetry": "B1g", "relative_intensity": null, "raman_active": true, "kinetic_energy": "O 75%, Li 24%", "motion": "bends SiO₄ groups"}, {"frequency_cm-1": 357, "symmetry": "B1u (∥ c)", "relative_intensity": 0, "raman_active": false, "kinetic_energy": "O 80%", "motion": "turns SiO₄ groups"}, {"frequency_cm-1": 360, "symmetry": "B2u (∥ b)", "relative_intensity": 0, "raman_active": false, "kinetic_energy": "Li 53%, O 46%"}, {"frequency_cm-1": 374, "symmetry": "B2u (∥ b)", "relative_intensity": 9, "raman_active": false, "kinetic_energy": "Li 53%, O 35%"}, {"frequency_cm-1": 377, "symmetry": "Au", "relative_intensity": null, "raman_active": false, "kinetic_energy": "Li 80%, O 20%"}, {"frequency_cm-1": 382, "symmetry": "B3g", "relative_intensity": null, "raman_active": true, "kinetic_energy": "Li 78%"}, {"frequency_cm-1": 384, "symmetry": "B1u (∥ c)", "relative_intensity": 0, "raman_active": false, "kinetic_energy": "Li 53%, O 41%"}, {"frequency_cm-1": 394, "symmetry": "B1g", "relative_intensity": null, "raman_active": true, "kinetic_energy": "Li 81%"}, {"frequency_cm-1": 404, "symmetry": "Au", "relative_intensity": null, "raman_active": false, "kinetic_energy": "O 60%, Mn 28%", "motion": "stretches Mn–O"}, {"frequency_cm-1": 405, "symmetry": "B3u (∥ a)", "relative_intensity": 0, "raman_active": false, "kinetic_energy": "Li 71%, O 25%"}, {"frequency_cm-1": 407, "symmetry": "B2g", "relative_intensity": null, "raman_active": true, "kinetic_energy": "Li 89%"}, {"frequency_cm-1": 407, "symmetry": "B3g", "relative_intensity": null, "raman_active": true, "kinetic_energy": "O 69%, Li 29%", "motion": "bends SiO₄ groups"}, {"frequency_cm-1": 410, "symmetry": "B3g", "relative_intensity": null, "raman_active": true, "kinetic_energy": "O 42%, Li 28%, Mn 23%", "motion": "stretches Mn–O"}, {"frequency_cm-1": 410, "symmetry": "B2u (∥ b)", "relative_intensity": 0, "raman_active": false, "kinetic_energy": "O 60%, Li 30%"}, {"frequency_cm-1": 411, "symmetry": "Ag", "relative_intensity": null, "raman_active": true, "kinetic_energy": "Li 82%"}, {"frequency_cm-1": 413, "symmetry": "B1u (∥ c)", "relative_intensity": 64, "raman_active": false, "kinetic_energy": "Li 76%, O 23%"}, {"frequency_cm-1": 421, "symmetry": "B2u (∥ b)", "relative_intensity": 33, "raman_active": false, "kinetic_energy": "Li 46%, O 28%, Si 17%"}, {"frequency_cm-1": 426, "symmetry": "B1g", "relative_intensity": null, "raman_active": true, "kinetic_energy": "O 62%, Mn 20%, Li 18%", "motion": "stretches Mn–O"}, {"frequency_cm-1": 440, "symmetry": "Au", "relative_intensity": null, "raman_active": false, "kinetic_energy": "Li 65%, O 30%"}, {"frequency_cm-1": 440, "symmetry": "Ag", "relative_intensity": null, "raman_active": true, "kinetic_energy": "Li 69%, O 27%"}, {"frequency_cm-1": 441, "symmetry": "B2g", "relative_intensity": null, "raman_active": true, "kinetic_energy": "O 74%, Li 20%", "motion": "bends SiO₄ groups"}, {"frequency_cm-1": 441, "symmetry": "B3u (∥ a)", "relative_intensity": 10, "raman_active": false, "kinetic_energy": "O 50%, Li 47%"}, {"frequency_cm-1": 443, "symmetry": "B3g", "relative_intensity": null, "raman_active": true, "kinetic_energy": "O 59%, Li 37%"}, {"frequency_cm-1": 450, "symmetry": "B1g", "relative_intensity": null, "raman_active": true, "kinetic_energy": "Li 58%, O 41%"}, {"frequency_cm-1": 465, "symmetry": "Ag", "relative_intensity": null, "raman_active": true, "kinetic_energy": "O 69%, Li 27%", "motion": "bends SiO₄ groups"}, {"frequency_cm-1": 467, "symmetry": "B3g", "relative_intensity": null, "raman_active": true, "kinetic_energy": "Li 50%, O 41%"}, {"frequency_cm-1": 468, "symmetry": "B2g", "relative_intensity": null, "raman_active": true, "kinetic_energy": "Li 88%"}, {"frequency_cm-1": 470, "symmetry": "B1u (∥ c)", "relative_intensity": 0, "raman_active": false, "kinetic_energy": "O 75%, Li 16%", "motion": "bends SiO₄ groups"}, {"frequency_cm-1": 475, "symmetry": "B1g", "relative_intensity": null, "raman_active": true, "kinetic_energy": "Li 65%, O 25%"}, {"frequency_cm-1": 480, "symmetry": "Au", "relative_intensity": null, "raman_active": false, "kinetic_energy": "Li 62%, O 38%"}, {"frequency_cm-1": 485, "symmetry": "B2u (∥ b)", "relative_intensity": 16, "raman_active": false, "kinetic_energy": "Li 60%, O 40%"}, {"frequency_cm-1": 491, "symmetry": "B3u (∥ a)", "relative_intensity": 36, "raman_active": false, "kinetic_energy": "Li 86%"}, {"frequency_cm-1": 502, "symmetry": "B1u (∥ c)", "relative_intensity": 0, "raman_active": false, "kinetic_energy": "Li 78%"}, {"frequency_cm-1": 507, "symmetry": "B3u (∥ a)", "relative_intensity": 28, "raman_active": false, "kinetic_energy": "O 69%, Si 20%", "motion": "bends SiO₄ groups"}, {"frequency_cm-1": 510, "symmetry": "Ag", "relative_intensity": null, "raman_active": true, "kinetic_energy": "Li 55%, O 43%"}, {"frequency_cm-1": 516, "symmetry": "B3u (∥ a)", "relative_intensity": 0, "raman_active": false, "kinetic_energy": "O 51%, Li 44%"}, {"frequency_cm-1": 519, "symmetry": "B2u (∥ b)", "relative_intensity": 22, "raman_active": false, "kinetic_energy": "O 52%, Li 31%, Si 16%", "motion": "bends SiO₄ groups"}, {"frequency_cm-1": 525, "symmetry": "Ag", "relative_intensity": null, "raman_active": true, "kinetic_energy": "O 57%, Si 21%, Li 21%", "motion": "bends SiO₄ groups"}, {"frequency_cm-1": 527, "symmetry": "B1u (∥ c)", "relative_intensity": 16, "raman_active": false, "kinetic_energy": "O 57%, Si 23%, Li 19%", "motion": "bends SiO₄ groups"}, {"frequency_cm-1": 529, "symmetry": "B2g", "relative_intensity": null, "raman_active": true, "kinetic_energy": "O 68%, Li 24%", "motion": "bends SiO₄ groups"}, {"frequency_cm-1": 545, "symmetry": "B2g", "relative_intensity": null, "raman_active": true, "kinetic_energy": "O 61%, Li 27%", "motion": "bends SiO₄ groups"}, {"frequency_cm-1": 549, "symmetry": "B3g", "relative_intensity": null, "raman_active": true, "kinetic_energy": "Li 54%, O 36%"}, {"frequency_cm-1": 563, "symmetry": "Au", "relative_intensity": null, "raman_active": false, "kinetic_energy": "O 60%, Li 24%", "motion": "bends SiO₄ groups"}, {"frequency_cm-1": 563, "symmetry": "B1g", "relative_intensity": null, "raman_active": true, "kinetic_energy": "O 58%, Li 31%", "motion": "bends SiO₄ groups"}, {"frequency_cm-1": 566, "symmetry": "B3u (∥ a)", "relative_intensity": 10, "raman_active": false, "kinetic_energy": "O 67%, Si 22%", "motion": "bends SiO₄ groups"}, {"frequency_cm-1": 588, "symmetry": "B2g", "relative_intensity": null, "raman_active": true, "kinetic_energy": "O 57%, Li 32%", "motion": "bends SiO₄ groups"}, {"frequency_cm-1": 593, "symmetry": "Ag", "relative_intensity": null, "raman_active": true, "kinetic_energy": "O 59%, Li 29%", "motion": "bends SiO₄ groups"}, {"frequency_cm-1": 647, "symmetry": "B1u (∥ c)", "relative_intensity": 0, "raman_active": false, "kinetic_energy": "O 63%, Li 34%", "motion": "bends SiO₄ groups"}, {"frequency_cm-1": 823, "symmetry": "Ag", "relative_intensity": null, "raman_active": true, "kinetic_energy": "O 95%", "motion": "stretches Si–O"}, {"frequency_cm-1": 831, "symmetry": "B3u (∥ a)", "relative_intensity": 5, "raman_active": false, "kinetic_energy": "O 94%", "motion": "stretches Si–O symmetrically"}, {"frequency_cm-1": 835, "symmetry": "B2g", "relative_intensity": null, "raman_active": true, "kinetic_energy": "O 98%", "motion": "stretches Si–O symmetrically"}, {"frequency_cm-1": 837, "symmetry": "B1u (∥ c)", "relative_intensity": 1, "raman_active": false, "kinetic_energy": "O 93%", "motion": "stretches Si–O symmetrically"}, {"frequency_cm-1": 864, "symmetry": "Ag", "relative_intensity": null, "raman_active": true, "kinetic_energy": "O 61%, Si 39%", "motion": "stretches Si–O antisymmetrically"}, {"frequency_cm-1": 868, "symmetry": "B1u (∥ c)", "relative_intensity": 37, "raman_active": false, "kinetic_energy": "O 56%, Si 43%", "motion": "stretches Si–O antisymmetrically"}, {"frequency_cm-1": 881, "symmetry": "B3u (∥ a)", "relative_intensity": 26, "raman_active": false, "kinetic_energy": "O 57%, Si 42%", "motion": "stretches Si–O antisymmetrically"}, {"frequency_cm-1": 889, "symmetry": "B2g", "relative_intensity": null, "raman_active": true, "kinetic_energy": "O 57%, Si 43%", "motion": "stretches Si–O antisymmetrically"}, {"frequency_cm-1": 889, "symmetry": "B2u (∥ b)", "relative_intensity": 100, "raman_active": false, "kinetic_energy": "O 56%, Si 44%", "motion": "stretches Si–O antisymmetrically"}, {"frequency_cm-1": 893, "symmetry": "Au", "relative_intensity": null, "raman_active": false, "kinetic_energy": "O 55%, Si 45%", "motion": "stretches Si–O antisymmetrically"}, {"frequency_cm-1": 893, "symmetry": "Ag", "relative_intensity": null, "raman_active": true, "kinetic_energy": "O 59%, Si 41%", "motion": "stretches Si–O antisymmetrically"}, {"frequency_cm-1": 905, "symmetry": "B1u (∥ c)", "relative_intensity": 40, "raman_active": false, "kinetic_energy": "O 59%, Si 40%", "motion": "stretches Si–O antisymmetrically"}, {"frequency_cm-1": 917, "symmetry": "B3g", "relative_intensity": null, "raman_active": true, "kinetic_energy": "O 56%, Si 44%", "motion": "stretches Si–O antisymmetrically"}, {"frequency_cm-1": 923, "symmetry": "B1g", "relative_intensity": null, "raman_active": true, "kinetic_energy": "O 55%, Si 45%", "motion": "stretches Si–O antisymmetrically"}, {"frequency_cm-1": 926, "symmetry": "B3u (∥ a)", "relative_intensity": 26, "raman_active": false, "kinetic_energy": "O 60%, Si 39%", "motion": "stretches Si–O antisymmetrically"}, {"frequency_cm-1": 970, "symmetry": "B2g", "relative_intensity": null, "raman_active": true, "kinetic_energy": "O 56%, Si 43%", "motion": "stretches Si–O antisymmetrically"}]}, "structure": {"cell": {"a": 10.697, "b": 6.31, "c": 5.009}, "sites": [["Li", "8d", 0.0874, 0.001, 0.1797], ["Mn", "4c", 0.1644, 0.25, 0.6795], ["Si", "4c", 0.3391, 0.25, 0.172], ["O", "4c", 0.1916, 0.25, 0.2674], ["O", "4c", 0.343, 0.25, 0.8453], ["O", "8d", 0.0912, 0.538, 0.7865]], "relaxed_in": "r²SCAN+U (U = 1.7 eV on Mn)", "starting_structure": "a calculated one from the Materials Project"}, "ground_state": {"method": "r²SCAN+U", "program": "dft", "energy_above_hull_meV_per_atom": 0, "magnetic_order": "antiferromagnetic"}, "notes_on_the_results": {"notes": ["The Born charges, as means over directions and each element's atoms, are 1.03 for Li, 2.10 for Mn, 2.93 for Si and −1.77 for O. A line's dipole needn't follow from the mean Born charges, since their principal values run from −2.39 to −1.37 for O."]}, "run_times": {"this_property": ["r²SCAN+U finite-difference Γ-point phonons with their ground state (64 atoms, 16 k-points, spin-polarised): 21 min on 16 vCPUs (Intel Xeon).", "r²SCAN+U single point with Berry-phase polarisation, 49 runs (64 atoms, 3×3×3 k-mesh, spin-polarised): 15 to 80 s each on 16 vCPUs, summing to 29 min.", "HSE06 single point (64 atoms, 4 k-points, spin-polarised): 25 s on 16 vCPUs (AMD EPYC).", "HSE06 DFPT permittivity and Born charges with their ground state (64 atoms, 4 k-points, further k-points of its own for the field's response, spin-polarised): 3.7 min on 32 vCPUs (AMD EPYC).", "Together these used 15 vCPU-hours."]}}